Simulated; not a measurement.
{"formula": "Li8N2Se", "space_group": "I4_1md", "property": "Pockels effect", "method": {"name": "r²SCAN perturbation theory for χ⁽²⁾, the Raman tensors, the Born charges and the vibrations at Γ, in a clamped cell at 0 K and at low optical frequency", "program": "The DFT code, with our own scripts for combining those by Veithen, Gonze and Ghosez's formula", "known_error": "In our tests on ten bulk crystals with gaps over 1.5 eV in r²SCAN, a main entry was typically 16% from the measured one and 0.6 to 1.3 times it, but three or four times off against films of AlN and GaN, and other entries were rougher."}, "notes": ["r is in Voigt's notation, with x, y and z along a, b and c. Symmetry gives the entries that aren't listed, and all change sign in the inverted crystal.", "Each largest value is over all polarisations of the light and directions of the field. The field's sense, which isn't given, is the one that makes r positive, and its parts' signs follow that.", "A field E changes the refractive index n by −n³rE/2.", "The remaining notes are on the crystal's structure and ground state.", "The gap in r²SCAN is typically 20 to 30% too narrow, by our tests."], "structure": {"cell": {"a": 7.02, "c": 9.897}, "sites": [["Li", "4a", 0, 0, 0], ["Li", "4a", 0, 0, 0.4229], ["Li", "8b", 0, 0.1533, 0.1935], ["Li", "16c", 0.1881, 0.2353, 0.5584], ["N", "8b", 0, 0.2685, 0.3841], ["Se", "4a", 0, 0, 0.7349]], "relaxed_in": "r²SCAN", "starting_structure": "a calculated one from the Materials Project"}, "values": {"largest_r_pm_per_V": 0.82, "largest_n3r_pm_per_V": 9.02, "largest_n3r_over_the_permittivity_along_the_field_pm_per_V": 0.49, "of_the_largest_r": {"light_polarised": "at θ = 90° from z, at any φ", "field": "along c", "electrons_part_pm_per_V": 0.16, "ions_part_pm_per_V": 0.65, "clamped_permittivity_along_the_field": 18.5, "vibrations_that_give_most": [{"frequency_cm-1": 121, "part_pm_per_V": 0.47, "kinetic_energy": "46% on Se and 45% on Li"}, {"frequency_cm-1": 420, "part_pm_per_V": 0.2, "kinetic_energy": "80% on Li and 20% on N"}, {"frequency_cm-1": 356, "part_pm_per_V": -0.16, "kinetic_energy": "78% on Li and 22% on N"}]}, "r_pm_per_V": {"r13": 0.82, "r33": -0.58, "r51": 0.39}, "electrons_parts_pm_per_V": {"r13": 0.16, "r33": -0.71, "r51": 0.16}, "ions_parts_pm_per_V": {"r13": 0.65, "r33": 0.13, "r51": 0.23}, "refractive_indices_for_light_polarised": {"across c": 2.228, "along c": 2.234}}, "ground_state": {"method": "r²SCAN", "program": "dft", "energy_above_hull_meV_per_atom": 0, "magnetic_order": "none"}, "notes_on_the_results": {"notes": ["The electrons' response keeps r²SCAN's own gap, which is about 2.6 eV on its k-mesh, though a mesh can miss the band edges. The cell is clamped, as above its acoustic resonances, so the part that a piezoelectric strain adds is left out.", "The product n³r is largest for about the same light and field as r.", "The ratio of n³r to the clamped permittivity along the field is largest for about the same light and field as r."]}, "run_times": {"this_property": ["r²SCAN DFPT Raman tensors and χ⁽²⁾ with their ground state (22 atoms, 4×4×4 k-mesh, further k-points of its own for the field's response): 70 s on 16 vCPUs (AMD EPYC).", "r²SCAN DFPT Γ-point phonons, permittivity and Born charges with their ground state (22 atoms, 75 k-points, further k-points of its own for the field's response): 41 s on 16 vCPUs (AMD EPYC).", "Together these used 30 vCPU-minutes."]}}